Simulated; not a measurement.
{"reaction": "[CoF₃(H₂O)₃] + e⁻ ⇌ [CoF₃(H₂O)₃]⁻", "what": "Reduction of Co(III) with 3 × fluoride, at a net charge of 0, to Co(II), with no proton", "ligand": {"name": "fluoride", "as_a_neutral_molecule": "HF", "SMILES_without_its_movable_protons,_and_with_its_donors_numbered": "[F-:1]"}, "about": "An equilibrium in water at 25 °C and infinite dilution, of the sort that decides what wet etches, cleans and polishes dissolve and keep in solution. A complex here has one central atom, and is given in its lowest form found, with whatever number of bound waters that has. Ions and ligands are crossed to fill series, so many of these species would really precipitate, polymerise or react further, or form too slowly to be seen, and none of that is considered.", "series": ["Reduction of M(III) with 3 × fluoride, at a net charge of 0, to M(II), with no proton", "Reduction of Co(III) with 3 × L, at a net charge of 0, to Co(II), with no proton", "Reduction of Co(III) with n × fluoride, at a net charge of +3 − n, to Co(II), with no proton", "Reduction of Co(III) with 3 × fluoride, at a net charge of q, to Co(II), with no proton"], "method": {"solvent": "There are two models of the water, both inside a continuum. The fuller one gives each solute 12 explicit outer waters, beyond any that are bound to its centre. The other has no outer waters. The continuum has no hydrogen bonds, and hydrates small or highly charged ions too weakly, so without outer waters a reaction that neutralises charge is often too favourable by many powers of ten.", "structures": "The learned potential OrbMol-v2, with a cheap continuum and corrections from DFT, searched the number of bound waters, the donors, the protons' places, the shape and the conformation. The lowest forms were then relaxed in B3LYP-D4 by PySCF, in C-PCM water with SMD's radii, with def2-SVP on H to F, def2-TZVP on heavier atoms (less the main groups' f functions), and diffuse functions on N, chalcogens and halogens. They were ranked by their free energy in ωB97M-V, the main method, less 8 kJ/mol for each bound water, which is our estimate of its gain from outer waters. The lowest was given outer waters, as were any close second and any likely form with one or two more bound waters, which may last only among outer ones. The lowest of those was then taken, by that method and the potential's vibrations, or by DFT's own where those were in doubt. It's used in every method. The model with no outer waters uses the form from which that cluster was begun, which needn't be its own lowest. Except under its clusters, a species is described below as it is with no outer waters.", "outer_waters": "The learned potential searched about 250 arrangements of the outer waters on that form, and B3LYP-D4 relaxed the whole of the likeliest cluster in which the solute keeps its protons and ligands. Its vibrations are from one-sided differences of DFT's forces, less the potential's estimate of their anharmonic error. A solute X has the chemical potential of X(H₂O)₁₂, less that of (H₂O)₁₂ at a twelfth of the liquid's concentration. One minimum so stands for the liquid's many arrangements. Bound waters may come off as it relaxes, which leaves more than 12 outer ones, and those further ones are subtracted at water's own chemical potential. The solute's conformation isn't searched again among the waters, so it may keep an inner hydrogen bond that they would really open. A free ligand, or an ion with only water's ligands, usually has the mean of two or three independent searches. Any CCSD(T) value with outer waters is ωB97M-V's, plus what CCSD(T) changes in the reaction without them, in which each proton is for this counted as H₃O⁺ less H₂O. There is none if a species has another form among the waters.", "free_energies": "All methods share the terms for nuclear motion: a rigid rotor with B3LYP-D4's unscaled harmonic vibrations, from differences of its forces, with Grimme's free-rotor entropy for modes under about 100 cm⁻¹. Small imaginary wavenumbers, which waters' nearly free turns often give, count as real. The terms include the spin's multiplicity and the symmetry number, which for a complex and its clusters is that of its donors on the nearest ideal polyhedron, halved if it's chiral and its ligand isn't. A linear complex has the whole molecule's, if that is larger. Other forms, conformers and orbital degeneracy aren't counted. Solutes are at 1 mol/L, and water is the pure liquid.", "stand_ins": "So it searched again, with a closed-shell element standing in for the centre, for the forms of [CoF₃(H₂O)₃], and for the forms and outer waters of [CoF₃(H₂O)₂]⁻. DFT relaxed both results with the real element, and the second was taken if it was clearly lower or a new form.", "energies": "Final energies are single points by PySCF, in the def2-TZVPD basis with density fitting, in SMD's continuum of water at 25 °C, with SMD18's radii for Br and I and at least 2 Å for each metal. Elements past Kr have def2's scalar-relativistic core potentials, and there is no other relativity, no spin–orbit coupling and no counterpoise correction. The second continuum is C-PCM, with 1.2 times the van der Waals radii (1.32 Å for H, and at least 2.4 Å for metals) and no surface tensions. The values in a vacuum are on the same structures. There most ions with two or more negative charges don't bind their last electrons, which only the basis holds in. Open shells are unrestricted. Several fillings of the centre's open shell were tried where its levels lie close. ", "water": "With outer waters, a water molecule's chemical potential is the step from (H₂O)₁₂ to (H₂O)₁₃, by the means of about 16 searches of each. Without them, it's that of one molecule in the continuum, at 55.34 mol/L.", "protons": "With outer waters, the proton's chemical potential is calculated, as the step from (H₂O)₁₂ to H⁺(H₂O)₁₂. Without them it isn't calculated: its hydration free energy is −1112.5 kJ/mol, which Tissandier and colleagues derived from measurements (as given by Kelly, Cramer and Truhlar, J. Phys. Chem. B 111, 408).", "electrons": "The electron is at the standard hydrogen electrode, with H₂ gas at 1 bar calculated in the same method.", "properties": "Charges, spins and Wiberg's bond orders are of ωB97M-V's orbitals in SMD, in intrinsic atomic orbitals that are built on the free atoms' Hartree–Fock orbitals. The frontier levels are that calculation's too, where the lowest empty one is often a diffuse state, and the dipole is about the centre of mass.", "tests": "Of 464 species that were searched again with twice the starts, 13 came out over 14 kJ/mol lower with outer waters, which is 2.5 powers of ten in a constant, and 13 as much higher. The largest fall was 25 kJ/mol. Of 925 searches of outer waters on ions that had several, 1 ended over 25 kJ/mol above their middle one, or the lower of two. Such a stray is left out, but wouldn't be noticed in a complex with a ligand, which nearly always has only one. In 189 reactions with no outer waters, ωB97M-V/def2-QZVPPD was 2.9 kJ/mol from the main method on average (4.2% of their free energies' mean size). In 189 reactions with no outer waters, ωB97M-V by Psi4 was 0.9 kJ/mol from the main method on average (1.3% of their free energies' mean size).", "runs": "The runs below include those on rival forms, whose warnings needn't apply to the forms that are used."}, "results": [{"model": "with 12 outer waters", "equation": "[CoF₃(H₂O)₃] + e⁻ ⇌ [CoF₃(H₂O)₃]⁻", "known_error": "Against 76 potentials that were measured, or follow from measured constants, ωB97M-V's values with 12 outer waters were 0.20 V off on average (34% of their mean size), with a mean error of +0.12. The other methods' average misses were: PBE0-D3(BJ) 0.19, r²SCAN-D4 0.31, CCSD(T) 0.08 (on 12). Between like-charged cases that differ only in the ion or the ligand, the 104 changes were off by 35% of their measured mean size, and 96% of the 83 of 0.2 V or more had the right sign. Within one oxidation state, the 46 changes were off by 14% of their measured mean size, and 100% of the 35 of 0.2 V or more had the right sign. The check of ωB97M-V, whose marks were 0.3 V, 50% and 85%, was passed. For the 5 with this case's charges, the mean error was +0.05, with a standard deviation of 0.33. For the 7 with this ion, the mean error was +0.07, with a standard deviation of 0.13. Too few have this ligand to give an error for those.", "scatter": "Independent searches of one solute's outer waters scatter by about 6 kJ/mol, which here is a standard deviation of about 0.08 in the value.", "standard potential against the hydrogen electrode, in V": {"ωB97M-V": 1.69, "PBE0-D3(BJ)": 1.91, "r²SCAN-D4": 1.01}, "agreement": "The 3 methods agree in sign, and span 0.90, or 53% of ωB97M-V's value. They share the structures and the model of the water, whose errors aren't in that spread."}, {"model": "with no outer waters", "equation": "[CoF₃(H₂O)₃] + e⁻ ⇌ [CoF₃(H₂O)₂]⁻ + H₂O", "known_error": "Against 76 potentials that were measured, or follow from measured constants, ωB97M-V's values with no outer waters were 0.47 V off on average (83% of their mean size), with a mean error of +0.43. The other methods' average misses were: PBE0-D3(BJ) 0.36, r²SCAN-D4 0.27, LC-ωPBE-D3(BJ) 0.44, CCSD(T) 0.29 (on 12). Between like-charged cases that differ only in the ion or the ligand, the 104 changes were off by 29% of their measured mean size, and 99% of the 83 of 0.2 V or more had the right sign. Within one oxidation state, the 46 changes were off by 18% of their measured mean size, and 100% of the 35 of 0.2 V or more had the right sign. The check of ωB97M-V, whose marks were 0.3 V, 50% and 85%, was missed. For the 5 with this case's charges, the mean error was +0.32, with a standard deviation of 0.23. For the 7 with this ion, the mean error was +0.54, with a standard deviation of 0.31. Too few have this ligand to give an error for those.", "standard potential against the hydrogen electrode, in V": {"ωB97M-V": 1.51, "PBE0-D3(BJ)": 1.6, "r²SCAN-D4": 0.67, "LC-ωPBE-D3(BJ)": 1.5}, "agreement": "The 4 methods agree in sign, and span 0.93, or 62% of ωB97M-V's value. They share the structures and the model of the water, whose errors aren't in that spread.", "in_another_continuum": {"ωB97M-V in C-PCM": 1.58}}], "free_energy's_parts_kJ_per_mol, with H₂ as the reductant": {"ωB97M-V energy in a vacuum": 1256.2, "ωB97M-V SMD solvation": -210.3, "the protons' cited hydration": -1112.5, "B3LYP-D4 nuclear motion, with spin and symmetry": -79.1, "total with no outer waters": -145.8, "ωB97M-V change to the model with outer waters": -17.2, "total with 12 outer waters": -162.9}, "species": [{"species": "[CoF₃(H₂O)₃]", "spin": "singlet", "spins_tried": ["singlet", "quintet"], "coordination_number": 6, "shape": "octahedral", "opposite_each_other": ["F and F", "F and H₂O", "H₂O and H₂O"], "bonds_to_the_centre": [{"donor": "F", "B3LYP-D4_lengths_Å": [1.824, 1.841, 1.845], "ωB97M-V_bond_orders": [0.44, 0.39, 0.38]}, {"donor": "H₂O", "B3LYP-D4_lengths_Å": [1.931, 1.932, 1.957], "ωB97M-V_bond_orders": [0.33, 0.33, 0.28]}], "ωB97M-V_charges_e": {"Co": 1.59, "F, on average": -0.72, "H₂O, on average": 0.19}, "most_positive_proton": {"on": "O", "ωB97M-V_charge_e": 0.445, "B3LYP-D4_bond_length_Å": 0.975}, "ωB97M-V_levels_eV": {"highest filled": -11.279, "lowest empty": -0.17}, "ωB97M-V_dipole_D": 5.68, "ωB97M-V_SMD_solvation_energy_kJ_per_mol": -152.5, "B3LYP-D4_zero_point_energy_kJ_per_mol": 220.5, "symmetry_number": 2, "searched": {"relaxations by the learned potential": 1046, "constitutions ranked by DFT": 31, "forms that DFT began to relax": 36}, "other_forms": [{"form": "[CoF₃(H₂O)₃]", "spin": "quintet", "shape": "octahedral", "donors": {"F": 3, "H₂O": 3}, "free_energy_above_it_with_no_outer_waters_kJ_per_mol": {"ωB97M-V": -12.1, "PBE0-D3(BJ)": -53.0, "r²SCAN-D4": -19.1, "LC-ωPBE-D3(BJ)": -19.8}}, {"form": "[CoF₃(H₂O)₂]", "spin": "quintet", "shape": "trigonal bipyramidal", "donors": {"F": 3, "H₂O": 2}, "free_energy_above_it_with_no_outer_waters_kJ_per_mol": {"ωB97M-V": 2.4, "PBE0-D3(BJ)": -44.5, "r²SCAN-D4": -5.6, "LC-ωPBE-D3(BJ)": -13.6}}], "B3LYP-D4_harmonic_wavenumbers_cm⁻¹": "140 152 165 180 198 205 208 224 229 263 269 271 408 422 480 495 547 551 624 676 684 743 768 796 1566 1584 1596 3694 3699 3715 3763 3767 3787", "B3LYP-D4_atoms_Å": "Co 0.000 0.000 0.000; F 1.380 -1.038 0.588; F -1.009 -1.480 -0.441; F 0.916 1.543 0.414; O -0.807 -0.020 1.754; O -1.464 1.108 -0.678; O 0.782 0.028 -1.766; H -0.119 -0.099 2.440; H -1.346 -0.830 1.831; H -2.252 0.553 -0.816; H -1.730 1.797 -0.044; H 1.422 -0.704 -1.836; H 1.315 0.841 -1.847", "forms_compared_with_outer_waters": {"about": "Each is from its own search, and as DFT left it. Their free energies are by ωB97M-V and the learned potential's vibrations, and are unsure by about 10 kJ/mol. ", "forms": [{"form": "[CoF₃(H₂O)₃]", "spin": "singlet", "shape": "octahedral", "donors": {"F": 3, "H₂O": 3}, "free_energy_kJ_per_mol": 0}, {"form": "[CoF₃(H₂O)₃]", "spin": "quintet", "shape": "octahedral", "donors": {"F": 3, "H₂O": 3}, "free_energy_kJ_per_mol": 10}]}, "its_clusters_with_outer_waters": [{"hydrogen_bonds_given_to_the_outer_waters": 6, "hydrogen_bonds_taken_from_them": 6, "ωB97M-V_charge_on_them_e": 0.21, "B3LYP-D4_bonds_to_the_centre_Å": {"F": [1.861, 1.869, 1.878], "H₂O": [1.907, 1.92, 1.938]}, "ωB97M-V_chemical_potential_less_that_with_no_outer_waters_kJ_per_mol": -59.9}], "the_first_cluster's_B3LYP-D4_atoms_Å": "Co 0.000 0.000 0.000; F 1.495 -0.915 0.676; F -0.734 -1.618 -0.556; F 0.753 1.621 0.547; O -0.878 -0.135 1.703; O -1.480 0.964 -0.718; O 0.833 0.154 -1.743; H -0.425 -0.804 2.274; H -1.846 -0.419 1.630; H -2.279 0.385 -0.894; H -1.818 1.712 -0.125; H 1.695 -0.348 -1.766; H 1.058 1.109 -1.920; O -0.959 -3.621 1.256; H -0.380 -3.277 1.966; H -0.908 -2.918 0.569; O -2.480 2.900 0.740; H -1.846 3.016 1.485; H -3.295 2.504 1.124; O -4.776 1.553 1.524; H -5.318 1.784 2.294; H -4.387 0.665 1.714; O -5.697 1.298 -1.094; H -5.497 1.432 -0.137; H -6.603 0.956 -1.117; O -3.405 -0.805 1.522; H -3.523 -1.726 1.867; H -3.532 -0.861 0.544; O 3.034 -1.350 -1.425; H 2.687 -1.319 -0.504; H 3.870 -0.860 -1.402; O -3.423 -3.383 2.389; H -4.050 -3.964 1.933; H -2.544 -3.557 1.960; O 1.382 2.786 -1.763; H 0.667 3.333 -2.125; H 1.147 2.645 -0.819; O -3.642 -0.505 -1.148; H -3.410 -1.097 -1.897; H -4.435 0.040 -1.361; O -0.347 3.080 2.494; H -0.440 2.549 3.300; H 0.116 2.489 1.854; O -2.141 -2.100 -2.801; H -2.302 -3.055 -2.841; H -1.541 -1.973 -2.031; O 0.678 -2.023 2.907; H 1.268 -1.706 2.185; H 1.160 -1.899 3.738"}, {"species": "[CoF₃(H₂O)₂]⁻", "spin": "quartet", "spins_tried": ["quartet"], "ωB97M-V_⟨S²⟩": 3.754, "coordination_number": 5, "shape": "trigonal bipyramidal", "opposite_each_other": ["H₂O and H₂O"], "bonds_to_the_centre": [{"donor": "F", "B3LYP-D4_lengths_Å": [1.938, 1.943, 1.945], "ωB97M-V_bond_orders": [0.25, 0.24, 0.24]}, {"donor": "H₂O", "B3LYP-D4_lengths_Å": [2.172, 2.313], "ωB97M-V_bond_orders": [0.14, 0.1]}], "ωB97M-V_charges_e": {"Co": 1.44, "F, on average": -0.85, "H₂O, on average": 0.06}, "ωB97M-V_spin_on_the_centre": 2.78, "most_positive_proton": {"on": "O", "ωB97M-V_charge_e": 0.429, "B3LYP-D4_bond_length_Å": 0.971}, "ωB97M-V_levels_eV": {"highest filled": -9.064, "lowest empty": 0.815}, "ωB97M-V_dipole_D": 5.07, "ωB97M-V_SMD_solvation_energy_kJ_per_mol": -332.1, "B3LYP-D4_zero_point_energy_kJ_per_mol": 136.6, "symmetry_number": 6, "searched": {"relaxations by the learned potential": 880, "constitutions ranked by DFT": 31, "forms that DFT began to relax": 33}, "other_forms": [{"form": "[CoF₃(H₂O)]⁻", "spin": "quartet", "shape": "tetrahedral", "donors": {"F": 3, "H₂O": 1}, "free_energy_above_it_with_no_outer_waters_kJ_per_mol": {"ωB97M-V": -8.8, "PBE0-D3(BJ)": -13.7, "r²SCAN-D4": -5.1, "LC-ωPBE-D3(BJ)": -14.8}}, {"form": "[CoF₃(H₂O)₃]⁻", "spin": "quartet", "shape": "octahedral", "donors": {"F": 3, "H₂O": 3}, "free_energy_above_it_with_no_outer_waters_kJ_per_mol": {"ωB97M-V": 16.2, "PBE0-D3(BJ)": 21.0, "r²SCAN-D4": 15.6, "LC-ωPBE-D3(BJ)": 25.3}}], "B3LYP-D4_harmonic_wavenumbers_cm⁻¹": "37i 76 82 92 108 127 139 161 181 192 264 393 411 417 424 444 454 532 1578 1583 3744 3754 3820 3828", "B3LYP-D4_atoms_Å": "Co 0.000 0.000 0.000; F -0.042 1.900 0.413; F -1.677 -0.897 -0.399; F 1.699 -0.799 -0.482; O 0.071 -0.753 2.036; O -0.231 0.796 -2.159; H -0.727 -0.555 2.554; H -1.120 0.466 -2.370; H 0.806 -0.403 2.565; H -0.367 1.730 -1.929", "forms_compared_with_outer_waters": {"about": "Each is from its own search, and as DFT left it. Their free energies are by ωB97M-V and the learned potential's vibrations, and are unsure by about 10 kJ/mol. ", "forms": [{"form": "[CoF₃(H₂O)₃]⁻", "spin": "quartet", "shape": "octahedral", "donors": {"F": 3, "H₂O": 3}, "free_energy_kJ_per_mol": 0}, {"form": "[CoF₃(H₂O)₂]⁻", "spin": "quartet", "shape": "trigonal bipyramidal", "donors": {"F": 3, "H₂O": 2}, "free_energy_kJ_per_mol": 35}, {"form": "[CoF₃(H₂O)]⁻", "spin": "quartet", "shape": "tetrahedral", "donors": {"F": 3, "H₂O": 1}, "free_energy_kJ_per_mol": 36}]}, "its_clusters_with_outer_waters": [{"its_form_in_this_cluster": {"form": "[CoF₃(H₂O)₃]⁻", "spin": "quartet", "shape": "octahedral", "donors": {"F": 3, "H₂O": 3}}, "hydrogen_bonds_given_to_the_outer_waters": 6, "hydrogen_bonds_taken_from_them": 9, "ωB97M-V_charge_on_them_e": -0.26, "B3LYP-D4_bonds_to_the_centre_Å": {"F": [2.069, 2.079, 2.079], "H₂O": [2.145, 2.155, 2.176]}, "ωB97M-V_chemical_potential_less_that_with_no_outer_waters_kJ_per_mol": -93.2}], "the_first_cluster's_B3LYP-D4_atoms_Å": "Co 0.000 0.000 0.000; F -0.535 1.841 -0.804; F -0.142 -0.987 -1.814; F 0.593 -1.787 0.880; O -2.070 -0.467 0.377; O 0.050 0.950 1.958; O 2.040 0.621 -0.231; H -2.602 0.322 0.115; H -2.362 -1.161 -0.260; H 0.735 0.530 2.519; H 0.296 1.897 1.848; H 2.733 0.135 0.279; H 2.374 0.660 -1.158; O 2.091 -1.985 -2.782; H 1.207 -1.665 -2.471; H 2.469 -2.383 -1.967; O -3.188 1.780 -0.801; H -3.410 1.313 -1.637; H -2.219 1.952 -0.877; O 2.867 0.602 -2.857; H 2.702 -0.376 -2.933; H 3.810 0.736 -3.035; O 1.825 -0.908 3.031; H 1.679 -1.405 3.850; H 1.337 -1.397 2.319; O 2.754 -2.872 -0.204; H 1.906 -2.544 0.191; H 2.801 -3.814 0.016; O -2.573 -2.107 -1.802; H -1.632 -1.838 -1.913; H -3.060 -1.422 -2.306; O 3.947 -0.786 1.213; H 3.381 -0.835 2.013; H 3.737 -1.619 0.736; O -3.511 0.245 -3.125; H -4.159 0.380 -3.832; H -2.617 0.359 -3.547; O -0.947 0.318 -3.995; H -0.640 -0.213 -3.221; H -0.454 1.160 -3.873; O -1.081 -3.853 0.779; H -0.465 -3.084 0.840; H -0.841 -4.418 1.527; O 0.358 3.524 1.017; H 0.045 3.006 0.234; H 1.268 3.778 0.804; O 0.702 2.412 -3.104; H 1.500 1.845 -3.082; H 0.270 2.252 -2.231"}], "run_times": ["a search by a learned potential (OrbMol-v2, with a cheap continuum), with single points by B3LYP-D4 in C-PCM water in PySCF, 6 runs (3 to 13 atoms): 18 to 156 s each on 8 vCPUs (AMD EPYC, Intel Xeon).", "relaxation of the likeliest forms by B3LYP-D4 in C-PCM water, in PySCF, 9 runs (10 to 16 atoms): 267 to 924 s each on 8 vCPUs (AMD EPYC, Intel Xeon).", "a search by a learned potential (OrbMol-v2, with a cheap continuum), with single points and forces by B3LYP-D4 in C-PCM water in PySCF, 3 runs (13 to 16 atoms): 168 to 217 s each on 8 vCPUs (AMD EPYC, Intel Xeon).", "a search by a learned potential (OrbMol-v2, with a cheap continuum and a closed-shell stand-in for the centre), with single points and forces by B3LYP-D4 in C-PCM water in PySCF, 2 runs (13 atoms): 157 to 453 s each on 8 vCPUs (Intel Xeon).", "relaxation of the likeliest forms by B3LYP-D4 in C-PCM water, in PySCF, 3 runs (3 to 10 atoms): 17 to 422 s each on 4 vCPUs (AMD EPYC).", "vibrations by B3LYP-D4 in C-PCM water, in PySCF, 5 runs (2 to 10 atoms): 5 to 316 s each on 4 vCPUs (AMD EPYC).", "def2-TZVPD single points in PySCF, in four functionals in SMD water, and in ωB97M-V also in C-PCM and a vacuum, 20 runs (2 to 13 atoms): 5 to 400 s each on 4 vCPUs (AMD EPYC, Intel Xeon).", "vibrations by B3LYP-D4 in C-PCM water, in PySCF, 4 runs (13 atoms): 136 to 191 s each on 16 vCPUs (AMD EPYC, Intel Xeon).", "a search of outer waters by a learned potential (OrbMol-v2, with a cheap continuum), 6 runs (43 to 49 atoms): 626 to 1,031 s each on 32 vCPUs (AMD EPYC).", "relaxation with outer waters by B3LYP-D4 in C-PCM water, in PySCF, 10 runs (43 to 49 atoms): 632 to 2,441 s each on 16 vCPUs (AMD EPYC, Intel Xeon).", "def2-TZVPD single points in PySCF, in three functionals in SMD water, 6 runs (43 to 49 atoms): 785 to 1,272 s each on 16 vCPUs (AMD EPYC, Intel Xeon).", "vibrations with outer waters by B3LYP-D4 in C-PCM water, in PySCF, 5 runs (49 atoms): 1,357 to 1,832 s each on 32 vCPUs (AMD EPYC).", "a search by a learned potential (OrbMol-v2, with a cheap continuum and a closed-shell stand-in for the centre), with single points by B3LYP-D4 in C-PCM water in PySCF (10 atoms): 72 s on 8 vCPUs (AMD EPYC).", "a search for forms with more bound waters by a learned potential (OrbMol-v2, with a cheap continuum), with single points by B3LYP-D4 in C-PCM water in PySCF (13 atoms): 73 s on 8 vCPUs (Intel Xeon).", "a search of outer waters by a learned potential (OrbMol-v2, with a cheap continuum), with a closed-shell stand-in for the centre, 4 runs (43 to 49 atoms): 877 to 1,347 s each on 32 vCPUs (AMD EPYC).", "relaxation by B3LYP-D4 in C-PCM water, in PySCF (2 atoms): 17 s on 4 vCPUs (AMD EPYC)."]}